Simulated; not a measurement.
{"formula": "V3Rh2Ir", "space_group": "Cmmm", "property": "altermagnetism and spin splitting", "method": {"name": "r²SCAN", "program": "dft", "known_error": "Its classing of a given order agreed with a second analysis for all 137 antiferromagnets in our tests, so it is as sure as the calculated order and structure."}, "notes": ["The values leave out spin–orbit coupling.", "The remaining notes are on the crystal's structure and ground state.", "r²SCAN can give a metal moments that are too large, or that the real one lacks, and can choose the wrong order."], "caution": "The crystal's structure or ground state is in some doubt; see the notes after the results.", "structure": {"cell": {"a": 3.87, "b": 11.682, "c": 7.229}, "sites": [["V", "4k", 0, 0, 0.2505], ["V", "8n", 0, 0.332, 0.2503], ["Rh", "2b", 0.5, 0, 0], ["Rh", "2c", 0.5, 0, 0.5], ["Rh", "4i", 0, 0.1668, 0], ["Ir", "4j", 0, 0.166, 0.5]], "relaxed_in": "r²SCAN", "starting_structure": "a calculated one from the Alexandria database"}, "values": {"is_altermagnet": false, "largest_spin_moment_within_a_sphere_μB": 1.06}, "ground_state": {"method": "r²SCAN", "program": "dft", "energy_above_hull_meV_per_atom": 40, "magnetic_order": "antiferromagnetic"}, "notes_on_the_results": {"notes": ["In the calculated order, spins are opposed in half of the V2–V2 pairs at 2.72 Å and in half of the V1–V2 pairs at 2.76 Å. An element's sites are numbered as they come in the structure. The real crystal's pattern can be another.", "It isn't an altermagnet, since a translation takes one spin's atoms to the other's, which makes the two spins' bands the same at every k-point. None of the orders that were searched is one.", "The remaining notes are on the crystal's structure and ground state.", "In its magnetic order, a distortion strains the crystal by up to 0.3%, which is averaged out in the structure that is given."]}}